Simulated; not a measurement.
{"formula": "CeHf3O8", "space_group": "P1", "property": "a calculation that gave no result", "of": {"calculation": "a vacancy", "settings": {"element": "O"}}, "method": {"name": "a vacancy, for the crystal as relaxed in r²SCAN", "program": "dft"}, "notes": ["The remaining notes are on the crystal's structure and ground state.", "The gap in r²SCAN is typically 20 to 30% too narrow, by our tests.", "With spin–orbit coupling a gap in r²SCAN is usually too narrow, so it needn't be nearer the real one than the gap without."], "structure": {"cell": {"a": 5.154, "b": 5.175, "c": 5.311, "alpha": 91.42, "beta": 90.39, "gamma": 91.58}, "sites": [["Ce", "1a", 0, 0, 0], ["Hf", "1a", 0.0246, 0.5139, 0.4563], ["Hf", "1a", 0.4815, 0.5132, 0.9538], ["Hf", "1a", 0.4838, 0.0194, 0.513], ["O", "1a", 0.2192, 0.2694, 0.705], ["O", "1a", 0.244, 0.7559, 0.74], ["O", "1a", 0.2951, 0.7592, 0.2535], ["O", "1a", 0.2996, 0.2706, 0.2233], ["O", "1a", 0.6626, 0.1782, 0.8456], ["O", "1a", 0.7218, 0.6904, 0.6495], ["O", "1a", 0.8116, 0.6293, 0.1434], ["O", "1a", 0.8166, 0.1615, 0.365]], "relaxed_in": "r²SCAN", "starting_structure": "an ordered model of a disordered alloy, made by putting other elements into a structure from the Materials Project or the Crystallography Open Database and relaxing it with the learned potential PET-OMat"}, "ground_state": {"method": "r²SCAN", "program": "dft", "energy_above_hull_meV_per_atom": 56, "magnetic_order": "none"}, "notes_on_the_results": {"notes": ["It was stopped before it finished."]}, "run_times": {"this_calculation": ["The learned potential PET-OMat, relaxations of a supercell with a vacancy (95 atoms, 8 defect positions): 81 s on 16 vCPUs (Intel Xeon).", "r²SCAN relaxation in a fixed cell, with its SCF unconverged, 7 runs (95 atoms, 8 k-points): from 10 min to 34 min (spin-polarised) on 16 vCPUs (AMD EPYC), summing to 2.6 h.", "r²SCAN relaxation in a fixed cell, 7 runs (95 atoms, 8 k-points): from 16 min (5 steps) to 3.4 h (18 steps) on 32 vCPUs, summing to 10 h.", "r²SCAN relaxation in a fixed cell, 2 runs (95 atoms, 8 k-points, 5 steps): 16 min and 60 min (spin-polarised) on 16 vCPUs (AMD EPYC).", "r²SCAN single point, 2 runs (12 atoms): 13 s (64 k-points) and 54 s (216 k-points) on 4 vCPUs (AMD EPYC).", "r²SCAN single point, 14 runs (95 atoms, 8 k-points, spin-polarised): 69 min to 2.6 h each on 32 vCPUs, summing to 23 h.", "r²SCAN single point, with its SCF unconverged, 15 runs (95 atoms, 8 k-points, spin-polarised): 23 to 36 min each on 16 vCPUs (AMD EPYC), summing to 7.3 h.", "Together these used 1232 vCPU-hours."]}}